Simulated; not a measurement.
{"formula": "Sr2CrO5", "space_group": "C2/m", "property": "electric field gradients and quadrupole couplings", "method": {"name": "r²SCAN", "program": "dft", "known_error": "In our tests on 74 crystals, 83 quadrupole couplings of various elements lay typically 10% from the measured ones, and within 25% four times in five, though small ones can be far off."}, "notes": ["The gradients are for atoms at rest. Vzz is the tensor's principal value of largest size. A coupling is the size of eQVzz/h, for the isotope's tabulated quadrupole moment Q (Stone, IAEA, INDC(NDS)-0833, 2021). A site's number counts its element's sites in the structure's order."], "caution": "Some of these results are doubtful; see the notes after them.", "values": {"sites": {"Sr1": {"Vzz_1e21_V_per_m2": 6.57, "asymmetry": 0.14, "isotope": "87Sr", "quadrupole_coupling_size_MHz": 48.4, "highest_NQR_line_MHz": 8.06}, "Sr2": {"Vzz_1e21_V_per_m2": 9.96, "asymmetry": 0.86, "isotope": "87Sr", "quadrupole_coupling_size_MHz": 73.4, "highest_NQR_line_MHz": 11.5}, "Cr": {"Vzz_1e21_V_per_m2": -1.43, "asymmetry": 0.08, "isotope": "53Cr", "quadrupole_coupling_size_MHz": 5.19, "highest_NQR_line_MHz": 2.6}, "O1": {"Vzz_1e21_V_per_m2": -1.9, "asymmetry": 0.91, "Vzz_axis": "along b", "isotope": "17O", "quadrupole_coupling_size_MHz": 1.18, "highest_NQR_line_MHz": 0.316}, "O2": {"Vzz_1e21_V_per_m2": 2.93, "asymmetry": 0.56, "Vzz_axis": "along a (towards a neighbouring Cr)", "isotope": "17O", "quadrupole_coupling_size_MHz": 1.82, "highest_NQR_line_MHz": 0.517}, "O3": {"Vzz_1e21_V_per_m2": 2.91, "asymmetry": 0.77, "Vzz_axis": "towards a neighbouring Cr", "isotope": "17O", "quadrupole_coupling_size_MHz": 1.8, "highest_NQR_line_MHz": 0.495}, "O4": {"Vzz_1e21_V_per_m2": 3.68, "asymmetry": 0.3, "Vzz_axis": "towards a neighbouring Cr", "isotope": "17O", "quadrupole_coupling_size_MHz": 2.28, "highest_NQR_line_MHz": 0.671}}}, "structure": {"cell": {"a": 13.186, "b": 5.84, "c": 7.247, "beta": 112.35}, "sites": [["Sr", "4i", -0.0025, 0, 0.2423], ["Sr", "4i", 0.3508, 0, 0.8909], ["Cr", "4i", 0.3226, 0, 0.3567], ["O", "4g", 0, 0.2481, 0], ["O", "4i", 0.2018, 0, 0.3695], ["O", "4i", 0.4139, 0, 0.5836], ["O", "8j", 0.1659, 0.2699, 0.7689]], "relaxed_in": "r²SCAN", "starting_structure": "a calculated one from the Open Quantum Materials Database"}, "ground_state": {"method": "r²SCAN", "program": "dft", "energy_above_hull_meV_per_atom": 61, "magnetic_order": "none"}, "notes_on_the_results": {"notes": ["By Löwdin's projections, O2's p orbital along the axis of Vzz holds 1.50 electrons, and the two across it 1.61 each on average; O3's p orbital along the axis of Vzz holds 1.48 electrons, and the two across it 1.60 each on average; O4's p orbital along the axis of Vzz holds 1.51 electrons, and the two across it 1.63 each on average. These counts move charge from anions to cations, so they compare only between sites with like neighbours, and to about 0.03 electron. In our tests an imbalance of under 0.2 electron followed the gradient poorly.", "Where the asymmetry is near 1, Vzz's sign and axis say little.", "The remaining notes are on the crystal's structure and ground state.", "At its size, the gap in r²SCAN is typically 20 to 40% too narrow, by our tests, and can be under half the real one."]}, "run_times": {"this_property": ["r²SCAN single point with electric field gradients (16 atoms, 180 k-points): 9 s on 16 vCPUs (AMD EPYC).", "r²SCAN single point (16 atoms, 180 k-points): 10 s on 16 vCPUs (AMD EPYC).", "Together these used 5.1 vCPU-minutes."]}}